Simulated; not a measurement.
{"series": "Ions by the loss of NEtMe from SnClₙ(NEtMe), in the gas", "what_changes": "the number of Cl ligands, n", "about": "These values are gathered from the members' own records, and the series may have further members that aren't given here. A pair of members is compared in the methods that have both. The methods disagree on it if two put it in opposite orders, each by more than any stated margin, and it's otherwise too close to tell if one is within that margin. Signs are counted likewise. A percentage is null where the mean size is within the margin. Agreement between methods doesn't show that they're right.", "quantities": [{"quantity": "the threshold at 0 K of dissociative attachment, with the electron on what is lost, in eV", "methods_and_checks": ["A threshold is the least energy that an electron has to bring for the parts at rest, with no barrier or resonance calculated, and a negative one means that the step gives out energy. Single points in PySCF, in a triple-zeta basis with diffuse functions (quadruple zeta for CCSD(T)), on ωB97X-D3(BJ) structures, with a shared spin–orbit shift and, unless the value is vertical, zero-point energy. A member may never have been made. Each ion has the lowest form that any start reached. Other isomers weren't searched for, and may lie lower. Thresholds of attachment aren't checked against measurements."], "members": [{"member": "e⁻ + Sn(NEtMe) → Sn + NEtMe⁻", "note": "One determinant may give only part of the spin–orbit lowering of the free Sn, so thresholds that produce it may be too high.", "ωB97M-V": 1.86, "PBE0-D3(BJ)": 1.92, "r²SCAN-D4": 1.9, "B2GP-PLYP-D3(BJ)": 2.01, "CCSD(T)": 1.93}, {"member": "e⁻ + SnCl2(NEtMe) → SnCl2 + NEtMe⁻", "ωB97M-V": 0.47, "PBE0-D3(BJ)": 0.56, "r²SCAN-D4": 0.58, "B2GP-PLYP-D3(BJ)": 0.49, "CCSD(T)": 0.45}, {"member": "e⁻ + SnCl3(NEtMe) → SnCl3 + NEtMe⁻", "ωB97M-V": 1.93, "PBE0-D3(BJ)": 1.84, "r²SCAN-D4": 1.68, "B2GP-PLYP-D3(BJ)": 1.98}], "agreement": {"margin": 0.05, "all methods": {"on_each_member's_sign": {"agree": 3, "disagree": 0}, "on_each_pair's_order": {"agree": 2, "disagree": 1}}, "PBE0-D3(BJ) against ωB97M-V": {"on_each_member's_sign": {"agree": 3, "disagree": 0}, "on_each_pair's_order": {"agree": 2, "disagree": 1}, "mean_difference": 0.02, "mean_absolute_difference_as_percent_of_the_mean_size": 5.6, "mean_absolute_difference_in_changes_between_members_as_percent_of_their_mean_size": 12.3}, "r²SCAN-D4 against ωB97M-V": {"on_each_member's_sign": {"agree": 3, "disagree": 0}, "on_each_pair's_order": {"agree": 2, "disagree": 1}, "mean_difference": -0.0333, "mean_absolute_difference_as_percent_of_the_mean_size": 9.4, "mean_absolute_difference_in_changes_between_members_as_percent_of_their_mean_size": 24.7}, "B2GP-PLYP-D3(BJ) against ωB97M-V": {"on_each_member's_sign": {"agree": 3, "disagree": 0}, "on_each_pair's_order": {"agree": 2, "disagree": 0, "too_close_to_tell": 1}, "mean_difference": 0.0733, "mean_absolute_difference_as_percent_of_the_mean_size": 5.2, "mean_absolute_difference_in_changes_between_members_as_percent_of_their_mean_size": 8.9}, "CCSD(T) against ωB97M-V": {"on_each_member's_sign": {"agree": 2, "disagree": 0}, "on_each_pair's_order": {"agree": 1, "disagree": 0}, "mean_difference": 0.025, "mean_absolute_difference_as_percent_of_the_mean_size": 3.9, "mean_absolute_difference_in_changes_between_members_as_percent_of_their_mean_size": 6.5}}}, {"quantity": "the threshold at 0 K of dissociative ionisation, in eV", "methods_and_checks": ["A threshold is the least energy that an electron has to bring for the parts at rest, with no barrier or resonance calculated, and a negative one means that the step gives out energy. Single points in PySCF, in a triple-zeta basis with diffuse functions (quadruple zeta for CCSD(T)), on ωB97X-D3(BJ) structures, with a shared spin–orbit shift and, unless the value is vertical, zero-point energy. A member may never have been made. Each ion has the lowest form that any start reached. Other isomers weren't searched for, and may lie lower. The check that follows covers only the members that are marked as within it. On 16 measured thresholds of dissociative ionisation (of halomethanes, three hydrides and three carbonyls), ωB97M-V is off by a mean of 0.25 eV (2.1%), which passes the limit of 3% that was set beforehand, as do its trends."], "members": [{"member": "e⁻ + Sn(NEtMe) → Sn⁺ + NEtMe + 2 e⁻", "ωB97M-V": 9.47, "PBE0-D3(BJ)": 9.57, "r²SCAN-D4": 9.65, "B2GP-PLYP-D3(BJ)": 9.64, "CCSD(T)": 9.69}, {"member": "e⁻ + SnCl2(NEtMe) → SnCl2⁺ + NEtMe + 2 e⁻", "ωB97M-V": 10.97, "PBE0-D3(BJ)": 10.89, "r²SCAN-D4": 10.9, "B2GP-PLYP-D3(BJ)": 11.04, "CCSD(T)": 11.08}, {"member": "e⁻ + SnCl3(NEtMe) → SnCl3⁺ + NEtMe + 2 e⁻", "ωB97M-V": 11.16, "PBE0-D3(BJ)": 11.03, "r²SCAN-D4": 10.96, "B2GP-PLYP-D3(BJ)": 11.23}], "agreement": {"margin": 0.05, "all methods": {"on_each_member's_sign": {"agree": 3, "disagree": 0}, "on_each_pair's_order": {"agree": 3, "disagree": 0}}, "PBE0-D3(BJ) against ωB97M-V": {"on_each_member's_sign": {"agree": 3, "disagree": 0}, "on_each_pair's_order": {"agree": 3, "disagree": 0}, "mean_difference": -0.0367, "mean_absolute_difference_as_percent_of_the_mean_size": 1.0, "mean_absolute_difference_in_changes_between_members_as_percent_of_their_mean_size": 13.6}, "r²SCAN-D4 against ωB97M-V": {"on_each_member's_sign": {"agree": 3, "disagree": 0}, "on_each_pair's_order": {"agree": 3, "disagree": 0}, "mean_difference": -0.03, "mean_absolute_difference_as_percent_of_the_mean_size": 1.4, "mean_absolute_difference_in_changes_between_members_as_percent_of_their_mean_size": 22.5}, "B2GP-PLYP-D3(BJ) against ωB97M-V": {"on_each_member's_sign": {"agree": 3, "disagree": 0}, "on_each_pair's_order": {"agree": 3, "disagree": 0}, "mean_difference": 0.103, "mean_absolute_difference_as_percent_of_the_mean_size": 1.0, "mean_absolute_difference_in_changes_between_members_as_percent_of_their_mean_size": 5.9}, "CCSD(T) against ωB97M-V": {"on_each_member's_sign": {"agree": 2, "disagree": 0}, "on_each_pair's_order": {"agree": 1, "disagree": 0}, "mean_difference": 0.165, "mean_absolute_difference_as_percent_of_the_mean_size": 1.6, "mean_absolute_difference_in_changes_between_members_as_percent_of_their_mean_size": 7.3}}}, {"quantity": "the threshold at 0 K of dissociative attachment, with the electron on what remains, in eV", "methods_and_checks": ["A threshold is the least energy that an electron has to bring for the parts at rest, with no barrier or resonance calculated, and a negative one means that the step gives out energy. Single points in PySCF, in a triple-zeta basis with diffuse functions (quadruple zeta for CCSD(T)), on ωB97X-D3(BJ) structures, with a shared spin–orbit shift and, unless the value is vertical, zero-point energy. A member may never have been made. Each ion has the lowest form that any start reached. Other isomers weren't searched for, and may lie lower. Thresholds of attachment aren't checked against measurements."], "members": [{"member": "e⁻ + Sn(NEtMe) → Sn⁻ + NEtMe", "ωB97M-V": 1.32, "PBE0-D3(BJ)": 1.17, "r²SCAN-D4": 1.04, "B2GP-PLYP-D3(BJ)": 1.46, "CCSD(T)": 1.32}, {"member": "e⁻ + SnCl2(NEtMe) → SnCl2⁻ + NEtMe", "ωB97M-V": -0.57, "PBE0-D3(BJ)": -0.56, "r²SCAN-D4": -0.57, "B2GP-PLYP-D3(BJ)": -0.5, "CCSD(T)": -0.51}, {"member": "e⁻ + SnCl3(NEtMe) → SnCl3⁻ + NEtMe", "ωB97M-V": -1.6, "PBE0-D3(BJ)": -1.65, "r²SCAN-D4": -1.79, "B2GP-PLYP-D3(BJ)": -1.58}], "agreement": {"margin": 0.05, "all methods": {"on_each_member's_sign": {"agree": 3, "disagree": 0}, "on_each_pair's_order": {"agree": 3, "disagree": 0}}, "PBE0-D3(BJ) against ωB97M-V": {"on_each_member's_sign": {"agree": 3, "disagree": 0}, "on_each_pair's_order": {"agree": 3, "disagree": 0}, "mean_difference": -0.0633, "mean_absolute_difference_as_percent_of_the_mean_size": 6.0, "mean_absolute_difference_in_changes_between_members_as_percent_of_their_mean_size": 5.5}, "r²SCAN-D4 against ωB97M-V": {"on_each_member's_sign": {"agree": 3, "disagree": 0}, "on_each_pair's_order": {"agree": 3, "disagree": 0}, "mean_difference": -0.157, "mean_absolute_difference_as_percent_of_the_mean_size": 13.5, "mean_absolute_difference_in_changes_between_members_as_percent_of_their_mean_size": 9.6}, "B2GP-PLYP-D3(BJ) against ωB97M-V": {"on_each_member's_sign": {"agree": 3, "disagree": 0}, "on_each_pair's_order": {"agree": 3, "disagree": 0}, "mean_difference": 0.0767, "mean_absolute_difference_as_percent_of_the_mean_size": 6.6, "mean_absolute_difference_in_changes_between_members_as_percent_of_their_mean_size": 4.1}, "CCSD(T) against ωB97M-V": {"on_each_member's_sign": {"agree": 2, "disagree": 0}, "on_each_pair's_order": {"agree": 1, "disagree": 0}, "mean_difference": 0.03, "mean_absolute_difference_as_percent_of_the_mean_size": 3.2, "mean_absolute_difference_in_changes_between_members_as_percent_of_their_mean_size": 3.2}}}]}